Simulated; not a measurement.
{"formula": "ZrTiCoIr", "space_group": "F-43m", "property": "relaxed structure and formation energy", "method": {"name": "r²SCAN", "program": "dft", "known_error": "On magnetic metals in our tests, it missed measured formation enthalpies by 0.08 eV per atom and volumes by 2% on average. Its competing phases and elements may have used any of our builds. Put on one zero, their energies agreed within 0.13 meV per atom in nine of ten, but about one magnetic run in fifty ended in another state."}, "notes": ["A learned potential took the relaxation's first steps, and DFT finished it. No distortion of lower symmetry was looked for, except any that an order of spins or orbitals brings, so the crystal may be unstable against one.", "The values with spin–orbit coupling rest on a further run, with no atom moved and the spins started along c. All the others leave it out.", "The hull is built from a list of measured and predicted phases of these elements, in the same method. Most of those were relaxed by a learned potential and then loosely by DFT, which in a few left the potential's cell as it was.", "In our tests the cohesive energies of 22 transition metals missed by 0.4 eV per atom on average, and a compound carries its elements' errors in proportion.", "The states at the Fermi level are averaged over about 0.1 eV.", "Our list of phases has no other structure of this formula, so none was compared.", "r²SCAN puts the magnetic metals Cr, Fe and Co too low in energy beside many of their compounds, so one that has been made can seem unstable, most of all where that element is among its competing phases. In our tests, the formation energies of CoSb, Co₂P, Zr₂Co, HfCo₂, FeGe, FeSi and Cr₃Si lay about 0.1 to 0.2 eV per atom above measured ones, but those of Pt's alloys with Cr or Fe (CrPt₃, FePt, FePt₃ and Fe₃Pt) lay about as far below.", "r²SCAN can give a metal moments that are too large, or that the real one lacks, and can choose the wrong order."], "structure": {"cell": {"a": 6.329}, "sites": [["Zr", "4a", 0, 0, 0], ["Ti", "4b", 0.5, 0.5, 0.5], ["Co", "4c", 0.25, 0.25, 0.25], ["Ir", "4d", 0.75, 0.75, 0.75]], "relaxed_in": "r²SCAN", "before_relaxation": {"source": "a calculated one from the Alexandria database", "space_group": "F-43m", "cell": {"a": 6.34}, "sites": [["Zr", "4a", 0, 0, 0], ["Ti", "4b", 0.5, 0.5, 0.5], ["Co", "4c", 0.25, 0.25, 0.25], ["Ir", "4d", 0.75, 0.75, 0.75]]}}, "values": {"formation_energy_eV_per_atom": -0.643, "energy_above_hull_meV_per_atom": 48, "cohesive_energy_eV_per_atom": 6.2, "band_gap_eV": 0.0, "states_at_fermi_level_per_eV_per_atom": 0.6, "unenhanced_sommerfeld_coefficient_mJ_per_K2_per_mol_of_atoms": 1.42, "density_g_per_cm3": 10.22, "volume_Å3_per_atom": 15.85, "magnetic_order": "ferromagnetic", "kind_of_order_is_decided_in_this_method": true, "net_moment_μB_per_formula_unit": 1.75, "formation_energy_with_spin_orbit_eV_per_atom": -0.645, "band_gap_with_spin_orbit_eV": 0.0, "states_at_fermi_level_with_spin_orbit_per_eV_per_atom": 0.6, "dimensions_of_bonding": 3, "is_polar": false, "nearest_neighbours_Å": {"Ti–Co": 2.74, "Zr–Co": 2.74, "Zr–Ir": 2.74}, "neighbours": {"Zr": "4 Co at 2.74 Å, 4 Ir at 2.74 Å and 6 Ti at 3.16 Å", "Ti": "4 Co at 2.74 Å, 4 Ir at 2.74 Å and 6 Zr at 3.16 Å", "Co": "4 Zr at 2.74 Å, 4 Ti at 2.74 Å and 6 Ir at 3.16 Å", "Ir": "4 Zr at 2.74 Å, 4 Ti at 2.74 Å and 6 Co at 3.16 Å"}, "lowest_mixture_of_other_formulas": [{"formula": "Ti2CoIr", "space_group": "Fm-3m", "share_of_atoms": 0.5, "formation_energy_eV_per_atom": -0.734, "structure_is_from": "the Materials Project"}, {"formula": "Zr2CoIr", "space_group": "Fm-3m", "share_of_atoms": 0.5, "formation_energy_eV_per_atom": -0.649, "structure_is_by_analogy": true}], "energy_above_that_mixture_meV_per_atom": 48}, "notes_on_the_results": {"notes": ["The formation energy is relative to ω-Zr (lower in r²SCAN than its usual form), ω-Ti (lower in r²SCAN than its usual form), ferromagnetic fcc Co (lower in r²SCAN than its usual form) and fcc Ir."]}, "run_times": {"relaxation_and_ground_state": ["The learned potential PET-OMat, first guess at the structure, which DFT may not use (4 atoms): 9 s on 4 vCPUs (Intel Xeon).", "r²SCAN single point, 7 runs: from 4 s (4 atoms, 8×8×8 k-mesh, light settings) to 60 s (16 atoms, 128 k-points, spin-polarised, light settings) on 4 vCPUs, summing to 2.2 min.", "r²SCAN single point, 2 runs (spin-polarised): 45 s (8 atoms, 1,728 k-points) and 93 s (16 atoms, 864 k-points) on 16 vCPUs (Intel Xeon).", "r²SCAN relaxation (4 atoms, 9×9×9 k-mesh, spin-polarised, 5 steps): 11 s on 4 vCPUs (AMD EPYC).", "r²SCAN relaxation, 4 runs (spin-polarised): from 11 s (4 atoms, 15×15×15 k-mesh, 4 steps) to 2.2 min (16 atoms, 864 k-points, 4 steps) on 16 vCPUs, summing to 3.5 min.", "r²SCAN single point with band energies (4 atoms, 3,456 k-points, bands at 132 k-points, spin-polarised): 38 s on 4 vCPUs (Intel Xeon).", "r²SCAN single point with density of states (4 atoms, 13×13×13 k-mesh, spin-polarised): 25 s on 4 vCPUs (Intel Xeon).", "r²SCAN+SOC single point with density of states (4 atoms, 13×13×13 k-mesh): 48 s on 16 vCPUs (Intel Xeon).", "Together these used 2.0 vCPU-hours."]}}